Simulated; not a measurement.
{"formula": "LiPm2FeO6", "space_group": "R-3", "property": "relaxed structure and formation energy", "method": {"name": "r²SCAN+U (U = 2.5 eV on Fe)", "program": "our DFT code", "known_error": "On oxides and halides with a U in our tests, it missed measured formation enthalpies by 0.03 eV per atom and volumes by 1% on average. Its competing phases and elements may have used any of our builds. Put on one zero, their energies agreed within 0.13 meV per atom in nine of ten, but about one magnetic run in fifty ended in another state."}, "notes": ["A learned potential took the relaxation's first steps, and DFT finished it. No distortion of lower symmetry was looked for, except any that an order of spins or orbitals brings, so the crystal may be unstable against one.", "The hull is built from a list of measured and predicted phases of these elements, in the same method. Most of those were relaxed by a learned potential and then loosely by DFT, which in a few left the potential's cell as it was.", "The energies of the metals with a U, and of O₂, F₂ and Cl₂, each have a shift that is fitted to measured formation enthalpies.", "The density takes Pm's mass number as 145.", "Through its 6 O, Li shares faces with 2 Pm, edges with 6 Pm, and corners with 6 Fe. Through its 9 O, Pm shares faces with 1 Li and 1 Fe, edges with 3 Li, 6 Pm and 3 Fe, and corners with 6 Pm. Through its 6 O, Fe shares faces with 2 Pm, edges with 6 Pm, and corners with 6 Li.", "The formation energy is relative to bcc Li, double hcp Pm, Fe's fitted energy and O₂'s fitted energy.", "Our list of phases has no other structure of this formula, so none was compared.", "Pm is calculated as trivalent, with its 4f electrons held in the core, so their moment and levels are left out. Its PAW file is pslibrary's, regenerated with an added f projector that was set by agreement with VASP.", "Holding 4f in the core leaves false steps in formation energy from one lanthanide to the next. In our tests against measurement, and relative to La₂O₃, the sesquioxides in plain r²SCAN are bound too weakly by 0.4 eV for each Pr, 0.25 for Nd and 0.1 for Sm, and too strongly by up to 0.1 for Tb to Er and 0.2 for Tm. Gd's and Lu's, with 4f in the valence, are 0.15 and 0.2 too weak on that scale. The steps are smaller in alloys. The energy above the hull mostly cancels these steps. A frozen 4f shell overstates the lanthanides' contraction. In our r²SCAN tests against measured cells, insulators' volumes were typically 2% too large with Pr or Nd and 1 to 2% too small with Dy to Tm, against 0.5% too large with Y, La or Lu.", "Promethium has no stable isotope, so this crystal is radioactive.", "Its gap is called direct or indirect in the zone of the magnetic cell, which is twice as large as the crystal's primitive cell and folds its bands.", "In our tests on oxides, the gap in r²SCAN with a U missed measured ones by 0.5 eV on average, and was about as often too wide as too narrow.", "r²SCAN+U can choose the wrong magnetic order, or give one to a crystal that really has none."], "structure": {"cell": {"a": 5.421, "c": 12.729}, "sites": [["Li", "3a", 0, 0, 0], ["Pm", "6c", 0, 0, 0.2501], ["Fe", "3b", 0, 0, 0.5], ["O", "18f", 0.0188, 0.443, 0.2486]], "relaxed_in": "r²SCAN+U (U = 2.5 eV on Fe)", "before_relaxation": {"source": "a guess, made by putting other elements into another crystal's structure, and relaxing or resizing it with learned potentials", "space_group": "R-3", "cell": {"a": 5.418, "c": 12.716}, "sites": [["Li", "3a", 0, 0, 0], ["Pm", "6c", 0, 0, 0.2516], ["Fe", "3b", 0, 0, 0.5], ["O", "18f", 0.0188, 0.437, 0.2487]]}}, "values": {"formation_energy_eV_per_atom": -2.715, "energy_above_hull_meV_per_atom": 0, "band_gap_eV": 1.75, "gap_is_direct": false, "least_direct_gap_eV": 1.85, "density_g_per_cm3": 6.9, "volume_Å3_per_atom": 10.8, "magnetic_order_without_4f_moments": "antiferromagnetic", "kind_of_order_is_decided_in_this_method": true, "net_moment_without_4f_moments_μB_per_formula_unit": 0.0, "dimensions_of_bonding": 3, "is_polar": false, "nearest_neighbours_Å": {"Fe–O": 1.84, "Li–O": 2.01, "Pm–O": 2.35}, "neighbours": {"Li": "6 O at 2.01 Å [LiO₆ octahedron, angles 86 to 94°]", "Pm": "9 O (3 at 2.35, 3 at 2.62 and 3 at 2.70 Å) [3 more O at 3.07 Å]", "Fe": "6 O at 1.84 Å [FeO₆ octahedron]", "O": "1 Fe at 1.84 Å, 1 Li at 2.01 Å and 3 Pm (1 at 2.35, 1 at 2.62 and 1 at 2.70 Å)"}, "shortest_distances_of_other_pairs_Å": {"Pm–Fe": 3.18, "Li–Pm": 3.18, "Pm–Pm": 3.78, "Li–Fe": 3.78}, "lowest_mixture_of_other_formulas": [{"formula": "Pm2O2(O2)", "space_group": "C2/m", "share_of_atoms": 0.45, "formation_energy_eV_per_atom": -3.216, "structure_is_by_analogy": true}, {"formula": "Li2FeO3", "space_group": "P-1", "share_of_atoms": 0.3, "formation_energy_eV_per_atom": -1.86, "structure_is_from": "the Materials Project"}, {"formula": "PmFeO3", "space_group": "Pnma", "share_of_atoms": 0.25, "formation_energy_eV_per_atom": -2.826, "structure_is_by_analogy": true}], "energy_above_that_mixture_meV_per_atom": -3}, "notes_on_the_results": {"notes": ["The relaxed crystal is itself among the listed phases, one built by analogy with a form of LiLa₂FeO₆.", "Occupations of the d shells' natural orbitals, out of 1 for each spin, with U = 2.5 eV on Fe: Fe, majority 1.00 × 3, 0.68 × 2 and minority 0.45 × 2, 0.21, 0.20 × 2."]}, "run_times": {"relaxation_and_ground_state": ["The learned potential PET-OMat, first guess at the structure, which DFT may not use (10 atoms): 7 s on 4 vCPUs (Intel Xeon).", "Our DFT code, r²SCAN+U single point, 8 runs (spin-polarised): from 10 s (10 atoms, 98 k-points, light settings) to 24 s (10 atoms, 7×7×7 k-mesh) on 4 vCPUs (Intel Xeon), summing to 2.0 min.", "Our DFT code, r²SCAN+U single point, 7 runs (spin-polarised): from 7 s (10 atoms, 432 k-points) to 26 s (20 atoms, 108 k-points, light settings) on 16 vCPUs (Intel Xeon), summing to 2.1 min.", "Our DFT code, r²SCAN+U relaxation (10 atoms, 98 k-points, spin-polarised, 6 steps): 12 s on 16 vCPUs (Intel Xeon).", "Our DFT code, r²SCAN+U single point (10 atoms, 98 k-points, light settings): 7 s on 4 vCPUs (Intel Xeon).", "Our DFT code, r²SCAN+U single point with band energies, 3 runs (20 atoms, 216 k-points, spin-polarised): from 10 s (bands at 15 k-points) to 55 s (bands at 154 k-points) on 16 vCPUs, summing to 86 s.", "Together these used 69 vCPU-minutes."]}}